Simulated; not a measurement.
{"formula": "SrCa5Ga6", "space_group": "Cmmm", "property": "Bader charges", "method": {"name": "r²SCAN, with Bader's analysis of the density", "program": "our DFT code", "known_error": "In our tests on over 100 crystals, our DFT code's and VASP's mean charges of an element differed by 0.01 e in the median, and by about 0.3 e at most, in perchlorates, where our DFT code's match a calculation with all the electrons."}, "notes": ["A Bader charge is not an oxidation state: in a salt it's usually smaller, and in an alloy it also counts how the atoms share the space.", "Our own script averages the atoms' charges, and gives any maximum of the density on a bond between two like atoms of a non-metal or metalloid to those atoms.", "Electrons between the atoms, as in an electride, count as an atom's unless the density has a maximum there."], "structure": {"cell": {"a": 5.241, "b": 15.748, "c": 7.296}, "sites": [["Sr", "2a", 0, 0, 0], ["Ca", "2d", 0, 0, 0.5], ["Ca", "4i", 0, 0.3323, 0], ["Ca", "4j", 0, 0.3351, 0.5], ["Ga", "4l", 0, 0.5, 0.2696], ["Ga", "8n", 0, 0.1704, 0.2646]], "relaxed_in": "r²SCAN", "starting_structure": "a calculated one from the Alexandria database"}, "values": {"mean_charges_e": {"Sr": 1.25, "Ca": 1.31, "Ga": -1.3}, "mean_basin_volumes_Å3": {"Sr": 20.1, "Ca": 15.0, "Ga": 34.3}}, "ground_state": {"method": "r²SCAN", "program": "our DFT code", "energy_above_hull_meV_per_atom": 72, "magnetic_order": "none"}, "run_times": {"this_property": ["Our DFT code, r²SCAN single point with Bader charges (12 atoms, 320 k-points): 16 s on 16 vCPUs (AMD EPYC)."]}}